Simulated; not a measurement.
{"formula": "NbFe5Al4", "space_group": "P4/mmm", "property": "magnetic ground state among collinear orders", "method": {"name": "r²SCAN", "program": "dft", "known_error": "On metals of V to Ni other than oxides and halides in our tests, it told rightly whether a magnet has a net moment or is an antiferromagnet in 82 of 96, made strong magnets' net moments 14% too large on average, and gave moments to 13 of 22 that have no magnetic order. Its competing phases and elements may have used any of our builds. Put on one zero, their energies agreed within 0.13 meV per atom in nine of ten, but about one magnetic run in fifty ended in another state."}, "notes": ["The moments are spins alone, and a site's is that within a sphere whose radius is about 0.4 of its atom's shortest bond.", "A label such as Fe1 counts that element's sites, in the structure's order.", "r²SCAN puts the magnetic metals Cr, Fe and Co too low in energy beside many of their compounds, so one that has been made can seem unstable, most of all where that element is among its competing phases.", "Plain r²SCAN's moments in the antiferromagnetic metals that we tested were about right where the measured ones are large, but 1 to 2 μB too high where those are about 2 μB or less. Plain r²SCAN also gives moments, small or large, to many metals that have no magnetic order."], "caution": "Some of these results are doubtful; see the notes after them.", "values": {"magnetic_order": "antiferromagnetic", "kind_of_order_is_decided_in_this_method": true, "net_moment_μB_per_formula_unit": 0.0, "site_moments_μB": {"Fe1": [2.14, -2.14], "Fe2": [1.64, -1.64], "Fe3": [2.19, -2.19]}, "list_of_orders": [{"order": "the ground state's order (spins opposed in none of the Fe1–Fe3 pairs at 2.62 Å, all of the Fe2–Fe3 pairs at 2.82 Å, none of the Fe2–Fe2 pairs at 2.94 Å and half of the Fe1–Fe1 pairs at 3.04 Å)", "energy_meV_per_magnetic_atom": -55}, {"order": "spins opposed in none of the Fe1–Fe3 pairs at 2.62 Å, all of the Fe2–Fe3 pairs at 2.82 Å, all of the Fe2–Fe2 pairs at 2.94 Å and half of the Fe1–Fe1 pairs at 3.04 Å", "energy_meV_per_magnetic_atom": -38}, {"order": "spins opposed in none of the Fe1–Fe3 pairs at 2.62 Å, none of the Fe2–Fe3 pairs at 2.82 Å, none of the Fe2–Fe2 pairs at 2.94 Å and half of the Fe1–Fe1 pairs at 3.04 Å", "energy_meV_per_magnetic_atom": -18.2}, {"order": "spins opposed in none of the Fe1–Fe3 pairs at 2.62 Å, all of the Fe2–Fe3 pairs at 2.82 Å, none of the Fe2–Fe2 pairs at 2.94 Å and none of the Fe1–Fe1 pairs at 3.04 Å", "energy_meV_per_magnetic_atom": 0}, {"order": "spins opposed in all of the Fe1–Fe3 pairs at 2.62 Å, none of the Fe2–Fe3 pairs at 2.82 Å, none of the Fe2–Fe2 pairs at 2.94 Å and half of the Fe1–Fe1 pairs at 3.04 Å", "energy_meV_per_magnetic_atom": 11.5}]}, "structure": {"cell": {"a": 3.04, "c": 13.925}, "sites": [["Nb", "1a", 0, 0, 0], ["Fe", "1d", 0.5, 0.5, 0.5], ["Fe", "2h", 0.5, 0.5, 0.1079], ["Fe", "2h", 0.5, 0.5, 0.3111], ["Al", "2g", 0, 0, 0.2074], ["Al", "2g", 0, 0, 0.4035]], "relaxed_in": "r²SCAN", "starting_structure": "a calculated one from the Alexandria database"}, "ground_state": {"method": "r²SCAN", "program": "dft", "energy_above_hull_meV_per_atom": 131}, "notes_on_the_results": {"notes": ["By their coarse meshes of k-points, the list's energies can be several meV off.", "Spins are parallel out to 2.63 Å, and opposed in all of the Fe2–Fe3 pairs at 2.83 Å and in none of the Fe2–Fe2 pairs at 3.01 Å.", "This is the lowest state found from 36 collinear starts. The list's distances and energies, per Fe, are from rougher runs with fewer k-points, on the structure relaxed from parallel spins. With the two compared states relaxed and with the full k-points, this state lies 65 meV per Fe below the state that parallel spins led to. Some spins of a parallel start turned over by themselves, so there is no relaxed parallel state to compare with. The list leaves out further states, from −16.2 up.", "In its magnetic order, a distortion strains the crystal by up to 1.9%, which is averaged out in the structure that is given."]}}